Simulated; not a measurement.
{"formula": "Mg2B2O5", "space_group": "P2_1/c", "property": "Bader charges", "method": {"name": "r²SCAN, with Bader's analysis of the density", "program": "our DFT code", "known_error": "In our tests on over 100 crystals, our DFT code's and VASP's mean charges of an element differed by 0.01 e in the median, and by about 0.3 e at most, in perchlorates, where our DFT code's match a calculation with all the electrons."}, "notes": ["A Bader charge is not an oxidation state: in a salt it's usually smaller, and in an alloy it also counts how the atoms share the space.", "Our own script averages the atoms' charges, and gives any maximum of the density on a bond between two like atoms of a non-metal or metalloid to those atoms.", "The remaining notes are on the crystal's structure and ground state.", "The gap in r²SCAN is typically 20 to 30% too narrow, by our tests."], "values": {"mean_charges_e": {"Mg": 1.77, "B": 2.42, "O": -1.68}, "mean_basin_volumes_Å3": {"Mg": 4.7, "B": 1.4, "O": 14.6}}, "structure": {"cell": {"a": 9.19, "b": 3.112, "c": 12.324, "beta": 104.39}, "sites": [["Mg", "4e", 0.1026, 0.2138, 0.1863], ["Mg", "4e", 0.3546, 0.707, 0.1049], ["B", "4e", 0.1693, 0.1531, 0.4396], ["B", "4e", 0.3569, 0.7254, 0.8407], ["O", "4e", 0.0538, 0.213, 0.3478], ["O", "4e", 0.1801, 0.2218, 0.0465], ["O", "4e", 0.2584, 0.7242, 0.2384], ["O", "4e", 0.3004, 0.5744, 0.9307], ["O", "4e", 0.4952, 0.198, 0.1374]], "relaxed_in": "r²SCAN", "starting_structure": "a measured one from the Crystallography Open Database"}, "ground_state": {"method": "r²SCAN", "program": "our DFT code", "energy_above_hull_meV_per_atom": 0, "magnetic_order": "none"}, "run_times": {"this_property": ["Our DFT code, r²SCAN single point with Bader charges (36 atoms, 120 k-points): 17 s on 16 vCPUs (AMD EPYC)."]}}